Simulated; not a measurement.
{"material": "Pd3Bi", "space_group": "Pmma (51)", "method": "Plane-wave PAW DFT in our DFT code, on a perfect, fully ordered crystal, which may really be disordered, or stable only at another pressure or temperature. The main method, r²SCAN, relaxed it at 0 K within its space group, and searched its primitive cell for a lower electronic or magnetic state. Its Fermi surface is in r²SCAN, PBEsol, LAK (the meta-GGA of Lebeda, Aschebrock and Kümmel), HSE06 and r²SCAN with spin–orbit coupling, all from that structure and any moments, with no further search. Spin–orbit coupling is left out unless it's named. The interpolated bands were cut into sheets at a row of energies, for a thermal mean at 295 K, and Chambers's formula was summed over the electrons' semiclassical orbits on them, without magnetic breakdown. Except in any section on phonons, the scattering isn't calculated. Every state is assumed to have either the same mean free path λ or the same relaxation time, whose size then cancels from the weak-field Hall coefficient. In LAK, HSE06 and r²SCAN with spin–orbit coupling the sheets are the program's coarser ones, since the run with the usual ones failed. The Hall tensors for assumed scattering in LAK, HSE06 and r²SCAN with spin–orbit coupling, at 295 K, and any bands' parts of them, come instead from further runs, in which our own code summed the weak-field limit of Chambers's formula over the sheets' triangles, with no orbits. Those sheets were cut at the usual accuracy.", "definitions": "The Hall tensor R is that of E = (R B) × J, and is negative for electrons. Its mean is a third of its trace. The Hall density is 1/|eR|, from that mean, and counts the carriers only for a single round pocket. ρλ is the resistivity times an equal path, and its mean is that of the mean conductivity. The Hall mobility is the size of the mean R over the mean resistivity, so in an anisotropic metal it mixes directions. It's left out where the anisotropy is extreme, or puts it above the mobility for every choice of axes. The ballistic conductance is per area of the named plane. x lies along a, y in the plane of a and b, and z at right angles to both.", "tests": "Our tests, as shares of a Hall tensor's largest component (or of 0.5e-10 m³/C, if that is more), for assumed scattering: in the main method, finer meshes and sheets moved about 4,000 metals' tensors at 0 K by a median 0.3%, about one in 100 by over 10%, and the worst by 56%. Our own sum over the triangles stands in for the orbits where the usual sheets failed, where ρλ differs over tenfold between directions, or where the tensors at 0 and 295 K lie very far apart. In PBEsol, VASP with BoltzTraP2 repeated 131 cells of up to 8 atoms within a median 2.5% for equal paths and 5% for equal times, though a tenth were over about 20% off, and the worst 73%. The finer settings moved the mean transverse magnetoresistance at 100 T nm by a median 0.3% of itself and up to 20%, where it's over 0.001%. HSE06's k-mesh is twice as coarse as the others', and neither it nor the phonons' meshes were tested.", "lab_check": "Our Hall coefficients missed their lab check, which was fixed beforehand for equal paths. In 15 nonmagnetic compounds at room temperature, two of them silicides and none an aluminide, the main method's differed from the measured ones by a median 59%, with one sign wrong, and 5 of 14 elements' signs were wrong too. For equal times the compounds' differed by 57%, with no sign wrong. With the phonons' own scattering they differed by 39%, with no sign wrong, in the 14 that gave a value. Most of the measurements are of films or were read off figures, and three doubtful ones were left out. Other studies of three of our worst misses, which we looked for only afterwards, differ from those used by up to tenfold and lie nearer to ours, so these figures may overstate our errors up to twofold.", "series": ["The Bi–Pd system: Hall coefficients"], "doubts": ["Some of these results are doubtful; see the notes after them."], "with_the_phonons'_scattering": "Its phonons weren't calculated, so its stability is unchecked too.", "Hall_coefficient_at_295_K_for_assumed_scattering_1e-10_m3_C": {"r²SCAN": {"equal_mean_free_paths": {"field along a": -0.702, "field along b": -4.33, "field along c": -2.12, "mean": -2.38}, "equal_relaxation_times": {"field along a": 0.619, "field along b": -7.11, "field along c": -0.758, "mean": -2.42}}, "PBEsol": {"equal_mean_free_paths": {"field along a": -0.004, "field along b": -4.14, "field along c": -1.35, "mean": -1.83}, "equal_relaxation_times": {"field along a": 0.313, "field along b": -7.21, "field along c": -1.0, "mean": -2.63}}, "LAK": {"equal_mean_free_paths": {"field along a": -0.343, "field along b": -3.45, "field along c": -0.476, "mean": -1.42}, "equal_relaxation_times": {"field along a": 0.845, "field along b": -7.15, "field along c": -0.086, "mean": -2.13}}, "HSE06": {"equal_mean_free_paths": {"field along a": 0.825, "field along b": -2.84, "field along c": 1.06, "mean": -0.317}, "equal_relaxation_times": {"field along a": 1.43, "field along b": -6.52, "field along c": -0.103, "mean": -1.73}}, "r²SCAN with spin–orbit coupling": {"equal_mean_free_paths": {"field along a": -0.49, "field along b": -4.35, "field along c": -0.818, "mean": -1.89}, "equal_relaxation_times": {"field along a": 1.78, "field along b": -7.6, "field along c": -0.081, "mean": -1.97}}}, "its_mean_for_equal_paths": {"sign": "All 5 methods with a value have it negative, though they share that assumption.", "range_across_methods_1e-10_m3_C": 2.06, "as_percent_of_their_mean_size": 130.0}, "from_that_mean": {"r²SCAN": {"sign": "as of electrons", "Hall_density_1e22_per_cm3": 2.62, "Hall_density_per_atom": 0.453, "Hall_mobility_for_each_nm_of_path_cm2_V_s": 1.25}, "PBEsol": {"sign": "as of electrons", "Hall_density_1e22_per_cm3": 3.4, "Hall_density_per_atom": 0.588, "Hall_mobility_for_each_nm_of_path_cm2_V_s": 0.909}, "LAK": {"sign": "as of electrons", "Hall_density_1e22_per_cm3": 4.39, "Hall_density_per_atom": 0.758, "Hall_mobility_for_each_nm_of_path_cm2_V_s": 0.761}, "HSE06": {"sign": "as of electrons", "Hall_density_1e22_per_cm3": 19.7, "Hall_density_per_atom": 3.4, "Hall_mobility_for_each_nm_of_path_cm2_V_s": 0.168}, "r²SCAN with spin–orbit coupling": {"sign": "as of electrons", "Hall_density_1e22_per_cm3": 3.31, "Hall_density_per_atom": 0.572, "Hall_mobility_for_each_nm_of_path_cm2_V_s": 0.926}}, "by_band_in_r²SCAN_for_equal_paths": {"about": "The bands near the Fermi level, upwards in energy, but for those with next to no part. Two that a screw axis sticks together on a face of the zone count as one.", "bands": [{"percent_of_the_conductivity": 46.6, "part_of_the_mean_Hall_coefficient_1e-10_m3_C": 1.7}, {"percent_of_the_conductivity": 53.4, "part_of_the_mean_Hall_coefficient_1e-10_m3_C": -4.07}, {"percent_of_the_conductivity": 0.0, "part_of_the_mean_Hall_coefficient_1e-10_m3_C": -0.015}]}, "magnetoresistance": {"about": "The rise of the resistivity in a field, in % and to no finer than 0.001, for equal paths. It depends only on the field times the path. A mean is over fields and currents along x, y and z. These values have no lab check.", "transverse_mean": {"r²SCAN": {"100 T nm": 2.8, "1000 T nm": 57.0}, "PBEsol": {"100 T nm": 2.3, "1000 T nm": 50.0}, "LAK": {"100 T nm": 3.0, "1000 T nm": 59.0}, "HSE06": {"100 T nm": 3.0, "1000 T nm": 59.0}, "r²SCAN with spin–orbit coupling": {"100 T nm": 2.7, "1000 T nm": 57.0}}, "longitudinal_mean": {"r²SCAN": {"100 T nm": 1.5, "1000 T nm": 20.0}, "PBEsol": {"100 T nm": 1.2, "1000 T nm": 16.0}, "LAK": {"100 T nm": 1.7, "1000 T nm": 23.0}, "HSE06": {"100 T nm": 1.7, "1000 T nm": 23.0}, "r²SCAN with spin–orbit coupling": {"100 T nm": 1.1, "1000 T nm": 16.0}}, "in_r²SCAN_at_100_T_nm": {"field along x": {"current along x": 1.5, "current along y": 5.3, "current along z": 1.8}, "field along y": {"current along x": 2.7, "current along y": 2.3, "current along z": 1.5}, "field along z": {"current along x": 1.8, "current along y": 3.5, "current along z": 0.85}}}, "Fermi_surface": {"r²SCAN": {"rho_lambda_1e-16_ohm_m2": {"along a": 20.8, "along b": 25.7, "along c": 14.3, "mean": 19.1}, "mean_speed_1e5_m_s": 4.84, "ballistic_conductance_1e15_S_m2": {"(001)": 0.466, "(100)": 0.357, "(010)": 0.332, "(110)": 0.342, "(101)": 0.458, "(011)": 0.407, "(111)": 0.404}}, "PBEsol": {"rho_lambda_1e-16_ohm_m2": {"along a": 21.8, "along b": 28.0, "along c": 14.9, "mean": 20.2}, "mean_speed_1e5_m_s": 4.36, "ballistic_conductance_1e15_S_m2": {"(001)": 0.445, "(100)": 0.336, "(010)": 0.306, "(110)": 0.322, "(101)": 0.438, "(011)": 0.386, "(111)": 0.384}}, "LAK": {"rho_lambda_1e-16_ohm_m2": {"along a": 20.2, "along b": 24.4, "along c": 14.3, "mean": 18.7}, "mean_speed_1e5_m_s": 5.09, "ballistic_conductance_1e15_S_m2": {"(001)": 0.471, "(100)": 0.368, "(010)": 0.345, "(110)": 0.353, "(101)": 0.462, "(011)": 0.415, "(111)": 0.412}}, "HSE06": {"rho_lambda_1e-16_ohm_m2": {"along a": 19.4, "along b": 26.1, "along c": 14.4, "mean": 18.8}, "mean_speed_1e5_m_s": 6.16, "ballistic_conductance_1e15_S_m2": {"(001)": 0.468, "(100)": 0.376, "(010)": 0.332, "(110)": 0.345, "(101)": 0.46, "(011)": 0.407, "(111)": 0.406}}, "r²SCAN with spin–orbit coupling": {"rho_lambda_1e-16_ohm_m2": {"along a": 22.2, "along b": 29.2, "along c": 14.7, "mean": 20.3}, "mean_speed_1e5_m_s": 4.4, "ballistic_conductance_1e15_S_m2": {"(001)": 0.447, "(100)": 0.333, "(010)": 0.296, "(110)": 0.312, "(101)": 0.437, "(011)": 0.387, "(111)": 0.384}}}, "at_0_K": {"Hall_coefficient_1e-10_m3_C": {"r²SCAN": {"equal_mean_free_paths": {"field along a": -1.46, "field along b": -4.82, "field along c": -4.07, "mean": -3.45}, "equal_relaxation_times": {"field along a": 0.251, "field along b": -7.02, "field along c": -1.04, "mean": -2.6}}}, "largest_change_of_a_component_with_finer_meshes_and_sheets_in_r²SCAN": {"equal_mean_free_paths": {"1e-10_m3_C": 0.015, "percent_of_the_largest_component": 0.3}, "equal_relaxation_times": {"1e-10_m3_C": 0.006, "percent_of_the_largest_component": 0.1}}}, "copper_calculated_likewise": {"Hall_coefficient_at_295_K_1e-10_m3_C": {"with_the_phonons'_scattering": {"r²SCAN": -0.399, "PBEsol": -0.389, "RPBE": -0.477}, "equal_mean_free_paths": {"r²SCAN": -0.357, "PBEsol": -0.358, "LAK": -0.35, "HSE06": -0.375}, "equal_relaxation_times": {"r²SCAN": -0.452, "PBEsol": -0.453, "LAK": -0.444, "HSE06": -0.472}}, "transverse_magnetoresistance_at_100_T_nm_percent": {"r²SCAN": 0.027, "PBEsol": 0.027, "LAK": 0.027, "HSE06": 0.028}}, "structure_in_r²SCAN": {"conventional_cell": {"lengths_A": [9.486, 5.8026, 5.0231], "angles_deg": [90.0, 90.0, 90.0]}, "primitive_vectors_A": [[9.486, 0.0, 0.0], [0.0, 5.8026, 0.0], [0.0, 0.0, 5.0231]], "fractional_sites": [["Pd", 0.0, 0.0, 0.0], ["Pd", 0.5, 0.0, 0.0], ["Pd", 0.25, 0.5, 0.3545], ["Pd", 0.75, 0.5, 0.6455], ["Pd", 0.0, 0.2493, 0.5], ["Pd", 0.5, 0.7507, 0.5], ["Pd", 0.0, 0.7507, 0.5], ["Pd", 0.5, 0.2493, 0.5], ["Pd", 0.25, 0.2496, 0.842], ["Pd", 0.25, 0.7504, 0.842], ["Pd", 0.75, 0.2496, 0.158], ["Pd", 0.75, 0.7504, 0.158], ["Bi", 0.0, 0.5, 0.0], ["Bi", 0.5, 0.5, 0.0], ["Bi", 0.25, 0.0, 0.3528], ["Bi", 0.75, 0.0, 0.6472]]}, "notes_on_the_results": {"doubts": ["In HSE06 the program warned of a possible lower state, with a gap or unpaired spins, though true metals can get that warning too. None was searched for.", "For a field along at least one axis, the Hall coefficient's sign depends on the scattering."]}, "run_times": ["r²SCAN relaxation of the crystal, with a search for lower electronic states, in our DFT code (16 atoms): 554 s on 32 vCPUs (Intel Xeon).", "r²SCAN Fermi sheets at 295 K, with their orbits in a magnetic field, in our DFT code (16 atoms): 948 s on 16 vCPUs (Intel Xeon).", "r²SCAN Fermi sheets at 0 K, with their orbits in a magnetic field, in our DFT code, 2 runs (16 atoms): 59 to 186 s each on 16 vCPUs (Intel Xeon).", "PBEsol Fermi sheets at 295 K, with their orbits in a magnetic field, in our DFT code (16 atoms): 352 s on 16 vCPUs (Intel Xeon).", "LAK Fermi sheets at 295 K, with their orbits in a magnetic field, in our DFT code, in which at least one calculation stopped for want of memory: 222 s on 16 vCPUs (AMD EPYC 9755).", "LAK Fermi sheets at 295 K, with their orbits in a magnetic field, in our DFT code (16 atoms): 63 s on 16 vCPUs (AMD EPYC).", "HSE06 Fermi sheets at 295 K, with their orbits in a magnetic field, in our DFT code, in which at least one calculation stopped for want of memory: 299 s on 16 vCPUs (Intel Xeon).", "HSE06 Fermi sheets at 295 K, with their orbits in a magnetic field, in our DFT code (16 atoms): 216 s on 16 vCPUs (Intel Xeon).", "r²SCAN with spin–orbit coupling Fermi sheets at 295 K, with their orbits in a magnetic field, in our DFT code, in which at least one calculation stopped for want of memory: 615 s on 16 vCPUs (Intel Xeon).", "r²SCAN with spin–orbit coupling Fermi sheets at 295 K, with their orbits in a magnetic field, in our DFT code (16 atoms): 166 s on 16 vCPUs (AMD EPYC).", "LAK Fermi sheets at 295 K, for the sum over their triangles, in our DFT code, 2 runs (16 atoms): 63 to 381 s each on 16 vCPUs (AMD EPYC).", "HSE06 Fermi sheets at 295 K, for the sum over their triangles, in our DFT code, 2 runs (16 atoms): 171 to 944 s each on 16 vCPUs (AMD EPYC).", "r²SCAN with spin–orbit coupling Fermi sheets at 295 K, for the sum over their triangles, in our DFT code, 2 runs (16 atoms): 245 to 1,493 s each on 16 vCPUs (AMD EPYC)."]}